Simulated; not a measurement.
{"formula": "Y2MgSn2", "space_group": "P4/mbm", "property": "band gap", "method": {"name": "HSE06, without phonons or spin–orbit coupling", "program": "dft", "known_error": "In our tests HSE06 closed several narrow gaps, of up to 0.3 eV, and an optical one of 0.75 eV. A zero can also be false where the real crystal has a lower symmetry."}, "structure": {"cell": {"a": 7.662, "c": 4.502}, "sites": [["Y", "4g", 0.1749, 0.6749, 0], ["Mg", "2b", 0, 0, 0.5], ["Sn", "4h", 0.3691, 0.8691, 0.5]], "relaxed_in": "r²SCAN", "starting_structure": "a calculated one, made by putting other elements into a structure from the Materials Project or the Crystallography Open Database and relaxing it with the learned potential PET-OMat"}, "values": {"band_gap_eV": 0.0, "band_gap_with_spin_orbit_eV": null}, "ground_state": {"method": "r²SCAN", "program": "dft", "energy_above_hull_meV_per_atom": 15, "band_gap_eV": 0.0, "band_gap_with_spin_orbit_eV": 0.0, "magnetic_order": "none"}, "notes_on_the_results": {"notes": ["HSE06 with spin–orbit coupling wasn't run, since so plain a metal would have no gap with it either."]}, "run_times": {"this_property": ["HSE06 single point with band energies (10 atoms, 54 k-points, bands at 6 k-points): 97 s on 16 vCPUs (AMD EPYC)."]}}